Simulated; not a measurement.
{"material": "amorphous SiO₂/largely crystalline HfO₂ with an oxide layer of 50% Dy and 50% Ge", "family": "dipole layers between amorphous silica and largely crystalline hafnia", "design": {"dopant": "Ge", "codopant": "Dy", "share": 50}, "added_cations_1e14_per_cm2": {"Dy": 3.63, "Ge": 3.63}, "method": "Learned potentials made this structure. NEP89 quenched the two films, and PET-MAD relaxed them, and then, with every mass set to 25 u, melted the middle of the stack at 5000 K, held it at 3200 K for 4.5 ps, cooled it to 1400 K in 9 ps and then to 100 K, and relaxed it. r²SCAN in our DFT code at 500 eV (PAW, Γ point, dipole correction) then relaxed it for up to 12 steps, towards 0.12 eV/Å. Atoms tagged 0 stayed where the potentials put them, and those tagged 2 moved as one body. The undoped stacks' and crystalline oxides' values were calculated beforehand in our DFT code, with the same PAW files. A threshold shift is the vacuum step of a blank, which is the same stack with a layer of HfO₂, less this stack's. The learned potential is poor for open 4f shells, so it melted Y in place of Dy, and only the DFT relaxation tells the two apart. There Dy is trivalent, with its 4f electrons held in the core, so their levels are left out of the gap.", "check_against_measurements": "This method missed its check: for six elements, differences between mean shifts were 0.32 V off, where 0.25 was allowed and predicting no change gives 0.44. That supports a large change's direction, and not its size. The other quantities are unchecked. Measured with Dy alone, in other stacks: about −0.25 V from a 1 nm cap, of which an unknown share reached the interface (Van Elshocht et al., Journal of Vacuum Science and Technology B 27, 209, 2009). No measured shift was compared for Ge.", "limits": "There is no silicon channel, gate metal or fixed charge, and the layer was put at the interface by hand. The potentials have no explicit long-range electrostatics. PET-MAD's energies favour large dipoles more than r²SCAN's do, so it probably exaggerates differences between layers. The slab's free faces can set its gap. The melt's height is fixed by an assumed volume for each oxide, which the added thickness mostly repeats.", "note": "This is one small glass. Its step scatters from glass to glass by 0.6 to 1.2 V, depending on the layer, so only the mean of many is a prediction. A state's shares are as our DFT code divides it among the atoms, and another division would give other shares.", "caution": "Some of these results are doubtful; see the notes after them.", "zero_of_the_shifts": "The blank only adds HfO₂ to HfO₂, which should shift nothing, yet its vacuum step lies 0.26 ± 0.05 V from that of the stack with no layer, for an unknown cause. So the zero of these shifts is unsure by about that much, and those from the blank were mostly more negative than the measured ones. This layer's mean shift is negative from the blank and positive from the stack with no layer, so the calculation doesn't show which way it moves a threshold.", "threshold_shift_of_all_cells_V": {"mean": -0.188, "standard_error": 0.068, "cells": 127, "mean_from_the_stack_with_no_layer": 0.074}, "r2SCAN": {"vacuum_step_hafnia_less_silica_eV": -1.428, "slab_gap_eV": 4.225, "highest_filled_state_shares": {"Si": 0.03, "O": 0.95, "Hf": 0.0, "Ge": 0.0, "Dy": 0.01}, "lowest_empty_state_shares": {"Si": 0.0, "O": 0.39, "Hf": 0.61, "Ge": 0.0, "Dy": 0.0}, "threshold_shift_V": -0.485, "largest_force_left_eV_per_angstrom": 0.067, "dopants": {"Dy": {"effective_coordination_number": 5.44, "oxygen_bond_angstrom": 2.276, "share_of_its_oxygens_on_Si": 0.28, "share_of_its_oxygens_on_Hf": 0.5}, "Ge": {"effective_coordination_number": 4.3, "oxygen_bond_angstrom": 1.764, "share_of_its_oxygens_on_Si": 0.5, "share_of_its_oxygens_on_Hf": 0.25}}, "Si_O_Si_bridges": 42, "oxygens_on_one_Si": 12, "O_O_bonds": 0}, "structure_from_the_learned_potentials": {"cell_angstrom": [10.5, 10.5, 29.0], "elements": "Si Si O O O O Si Si O Si Si Si O O Si O O O O O Si Si Si O Si Si O O Si Si O Si O O O O O Si Si O O O O O O O O O O O Si O Si O O O Si O O O Si O O O O O O O O Si Si O O O O O O O O Hf Hf O Hf Hf O O Hf O O Hf Hf O O O Hf O O O O O O O Hf O O Hf Hf Hf Hf O O Hf Hf O O O Hf Hf O O O O O O Hf O O Hf Hf O O O O Hf O O Hf O O O Hf O Hf O Ge O O O O O Dy O Ge Ge O O Dy O Dy O O Dy Ge O O O", "tags": "0101000101110111110101010110000011101111000110111011010110100001100110101222221122222221122112121212111111122221122122211121221212122111112211111111111111111111111111", "positions_angstrom": [[0.085, 1.847, 6.184], [0.956, 8.05, 9.145], [5.733, 1.923, 8.847], [9.213, 3.335, 12.425], [9.48, 2.924, 5.553], [9.494, 8.159, 6.124], [8.336, 3.964, 6.18], [0.381, 1.024, 12.565], [6.788, 7.422, 5.895], [4.776, 2.669, 11.281], [6.884, 1.658, 9.973], [4.989, 0.067, 12.432], [6.843, 3.628, 5.605], [3.246, 8.153, 11.429], [4.769, 7.96, 11.079], [1.421, 7.365, 12.989], [5.374, 6.53, 11.518], [0.985, 2.33, 11.757], [8.656, 5.58, 6.076], [9.612, 0.626, 11.631], [0.212, 9.227, 6.475], [10.464, 3.566, 11.41], [4.4, 2.756, 8.452], [7.1, 2.904, 14.136], [8.275, 7.118, 6.556], [8.718, 7.453, 9.658], [9.453, 6.536, 12.91], [4.267, 8.167, 5.113], [3.259, 9.254, 5.863], [3.869, 7.798, 8.231], [1.657, 8.867, 5.752], [5.261, 3.991, 5.866], [3.671, 10.32, 13.378], [7.851, 6.624, 10.743], [2.906, 7.743, 18.094], [4.216, 2.88, 5.241], [5.525, 9.142, 11.891], [5.597, 2.371, 14.028], [6.897, 6.311, 12.029], [3.929, 3.252, 9.974], [1.594, 2.156, 5.635], [10.28, 0.24, 5.988], [2.362, 7.375, 8.659], [4.876, 8.055, 9.468], [0.976, 8.95, 10.472], [8.092, 7.309, 8.176], [8.326, 1.643, 9.265], [1.304, 10.204, 12.754], [6.393, 2.818, 11.008], [3.715, 9.208, 7.434], [8.124, 3.959, 13.49], [8.715, 8.986, 10.179], [5.203, 6.975, 5.792], [7.131, 4.844, 12.574], [8.313, 3.641, 7.761], [7.089, 0.336, 10.917], [8.445, 10.03, 11.393], [0.012, 2.103, 7.786], [10.274, 6.96, 9.431], [4.516, 6.73, 7.232], [3.172, 1.799, 5.912], [5.078, 5.465, 5.167], [3.427, 1.845, 7.523], [0.688, 4.97, 11.811], [9.996, 3.584, 9.866], [3.462, 0.288, 5.356], [4.916, 3.97, 7.479], [2.202, 2.41, 16.273], [4.445, 1.053, 11.261], [9.313, 2.744, 8.654], [0.49, 6.035, 13.025], [0.502, 9.185, 8.094], [2.78, 4.416, 18.069], [4.269, 4.264, 22.074], [1.792, 2.509, 23.832], [4.601, 6.014, 23.886], [9.851, 2.507, 23.887], [1.792, 6.012, 23.833], [4.838, 1.06, 18.178], [9.418, 5.819, 18.622], [3.158, 9.511, 22.359], [7.041, 9.513, 23.831], [5.746, 7.76, 23.46], [0.495, 4.256, 23.462], [4.269, 0.762, 22.075], [1.741, 7.762, 21.873], [0.494, 7.758, 23.46], [2.104, 9.224, 15.517], [7.826, 0.828, 18.32], [0.497, 0.757, 23.462], [8.409, 9.51, 22.359], [8.518, 7.829, 18.278], [3.002, 5.998, 20.177], [9.521, 0.759, 22.074], [3.978, 2.701, 17.205], [6.991, 7.758, 21.873], [4.832, 9.45, 16.13], [1.792, 9.509, 23.832], [10.38, 1.155, 19.116], [7.043, 6.013, 23.833], [10.479, 6.66, 16.994], [3.016, 9.498, 20.207], [6.599, 4.201, 19.757], [4.082, 6.033, 16.3], [8.064, 2.574, 20.208], [1.788, 7.766, 19.784], [1.709, 4.346, 19.719], [3.158, 6.014, 22.359], [5.744, 0.76, 23.461], [4.6, 9.51, 23.886], [7.039, 2.509, 23.831], [4.215, 9.55, 18.138], [9.275, 9.912, 18.843], [9.852, 6.008, 23.884], [1.741, 4.261, 21.876], [2.414, 0.138, 17.934], [8.408, 2.507, 22.36], [8.408, 6.008, 22.359], [4.598, 2.514, 23.887], [8.046, 9.437, 20.305], [8.018, 4.351, 18.173], [10.486, 3.987, 18.758], [9.519, 4.256, 22.075], [8.973, 4.519, 14.719], [3.158, 2.513, 22.359], [6.991, 0.76, 21.875], [10.16, 8.224, 14.767], [5.743, 4.262, 23.462], [9.061, 2.562, 18.298], [6.989, 4.262, 21.876], [5.492, 2.617, 20.225], [1.741, 0.763, 21.874], [9.52, 7.759, 22.072], [6.818, 7.748, 19.651], [8.18, 6.06, 20.209], [0.457, 9.267, 19.748], [6.4, 0.955, 19.796], [4.639, 3.103, 12.854], [4.27, 7.762, 22.072], [9.851, 9.508, 23.886], [1.712, 0.606, 19.74], [2.469, 2.47, 20.092], [4.254, 5.923, 18.321], [5.665, 6.038, 19.885], [8.648, 7.861, 13.819], [4.89, 2.504, 15.469], [1.116, 5.385, 14.395], [6.978, 7.204, 13.417], [7.907, 7.816, 15.599], [0.499, 6.211, 19.782], [5.712, 7.309, 15.592], [0.251, 1.485, 14.117], [3.673, 9.356, 14.794], [9.477, 8.012, 16.412], [5.615, 7.612, 17.903], [5.911, 0.842, 13.505], [0.288, 3.444, 15.142], [3.953, 7.696, 14.33], [2.157, 6.935, 15.591], [5.29, 4.153, 18.073], [9.86, 2.137, 16.584], [0.994, 0.551, 16.12], [1.742, 8.74, 11.982], [8.376, 9.289, 12.826], [9.962, 9.609, 16.983], [5.624, 9.512, 19.623]]}, "structure_after_r2SCAN": {"cell_angstrom": [10.5, 10.5, 29.0], "elements": "Si Si O O O O Si Si O Si Si Si O O Si O O O O O Si Si Si O Si Si O O Si Si O Si O O O O O Si Si O O O O O O O O O O O Si O Si O O O Si O O O Si O O O O O O O O Si Si O O O O O O O O Hf Hf O Hf Hf O O Hf O O Hf Hf O O O Hf O O O O O O O Hf O O Hf Hf Hf Hf O O Hf Hf O O O Hf Hf O O O O O O Hf O O Hf Hf O O O O Hf O O Hf O O O Hf O Hf O Ge O O O O O Dy O Ge Ge O O Dy O Dy O O Dy Ge O O O", "tags": "0101000101110111110101010110000011101111000110111011010110100001100110101222221122222221122112121212111111122221122122211121221212122111112211111111111111111111111111", "positions_angstrom": [[0.085, 1.847, 6.184], [0.946, 8.033, 9.132], [5.733, 1.923, 8.847], [9.177, 3.276, 12.49], [9.48, 2.924, 5.553], [9.494, 8.159, 6.124], [8.336, 3.964, 6.18], [0.346, 0.962, 12.565], [6.788, 7.422, 5.895], [4.747, 2.631, 11.275], [6.878, 1.626, 9.97], [4.957, 0.059, 12.448], [6.843, 3.628, 5.605], [3.212, 8.108, 11.461], [4.733, 7.945, 11.088], [1.355, 7.325, 13.005], [5.326, 6.492, 11.465], [0.94, 2.283, 11.78], [8.656, 5.58, 6.076], [9.584, 0.569, 11.626], [0.212, 9.227, 6.475], [10.413, 3.514, 11.445], [4.4, 2.756, 8.452], [6.972, 2.979, 14.219], [8.275, 7.118, 6.556], [8.711, 7.404, 9.659], [9.396, 6.524, 12.842], [4.267, 8.167, 5.113], [3.259, 9.254, 5.863], [3.869, 7.798, 8.231], [1.657, 8.867, 5.752], [5.261, 3.991, 5.866], [3.662, 10.37, 13.434], [7.812, 6.538, 10.682], [2.619, 7.649, 18.052], [4.216, 2.88, 5.241], [5.476, 9.124, 11.92], [5.508, 2.361, 14.029], [6.849, 6.251, 11.965], [3.92, 3.238, 9.971], [1.594, 2.156, 5.635], [10.28, 0.24, 5.988], [2.362, 7.375, 8.659], [4.849, 8.08, 9.48], [0.954, 8.921, 10.465], [8.092, 7.309, 8.176], [8.323, 1.643, 9.27], [1.299, 10.163, 12.739], [6.37, 2.754, 11.032], [3.715, 9.208, 7.434], [8.046, 3.946, 13.501], [8.696, 8.914, 10.23], [5.203, 6.975, 5.792], [7.098, 4.785, 12.503], [8.313, 3.641, 7.761], [7.071, 0.286, 10.889], [8.408, 9.982, 11.413], [0.012, 2.103, 7.786], [10.272, 6.931, 9.415], [4.516, 6.73, 7.232], [3.172, 1.799, 5.912], [5.078, 5.465, 5.167], [3.427, 1.845, 7.523], [0.641, 4.917, 11.827], [9.965, 3.561, 9.897], [3.462, 0.288, 5.356], [4.916, 3.97, 7.479], [2.01, 2.315, 16.255], [4.401, 1.019, 11.26], [9.313, 2.744, 8.654], [0.414, 5.997, 13.02], [0.502, 9.185, 8.094], [2.531, 4.302, 18.057], [3.946, 4.154, 22.052], [1.47, 2.399, 23.809], [4.279, 5.904, 23.863], [9.529, 2.397, 23.864], [1.47, 5.902, 23.81], [4.583, 0.962, 18.142], [9.158, 5.699, 18.624], [2.836, 9.401, 22.336], [6.719, 9.403, 23.808], [5.424, 7.65, 23.438], [0.172, 4.146, 23.439], [3.946, 0.652, 22.052], [1.419, 7.652, 21.851], [0.172, 7.648, 23.438], [1.967, 9.239, 15.475], [7.565, 0.727, 18.272], [0.175, 0.647, 23.439], [8.087, 9.4, 22.336], [8.251, 7.719, 18.268], [2.713, 5.908, 20.149], [9.199, 0.648, 22.051], [3.776, 2.618, 17.164], [6.669, 7.648, 21.851], [4.665, 9.367, 16.172], [1.47, 9.399, 23.809], [10.112, 1.048, 19.041], [6.72, 5.903, 23.811], [10.254, 6.552, 17.051], [2.718, 9.379, 20.188], [6.331, 4.104, 19.725], [3.844, 5.967, 16.272], [7.781, 2.459, 20.168], [1.494, 7.658, 19.755], [1.439, 4.238, 19.692], [2.835, 5.903, 22.337], [5.422, 0.65, 23.439], [4.278, 9.4, 23.863], [6.717, 2.399, 23.808], [3.944, 9.459, 18.129], [8.994, 9.807, 18.82], [9.53, 5.898, 23.861], [1.419, 4.15, 21.853], [2.152, 0.048, 17.934], [8.086, 2.397, 22.337], [8.086, 5.898, 22.336], [4.276, 2.404, 23.864], [7.748, 9.342, 20.276], [7.75, 4.245, 18.137], [10.212, 3.868, 18.758], [9.196, 4.146, 22.052], [8.894, 4.543, 14.711], [2.836, 2.403, 22.336], [6.669, 0.65, 21.852], [10.047, 8.064, 14.822], [5.421, 4.152, 23.44], [8.792, 2.458, 18.222], [6.666, 4.152, 21.853], [5.218, 2.518, 20.168], [1.419, 0.653, 21.851], [9.197, 7.649, 22.049], [6.54, 7.64, 19.624], [7.882, 5.942, 20.186], [0.167, 9.167, 19.741], [6.138, 0.858, 19.759], [4.574, 3.086, 12.838], [3.948, 7.652, 22.05], [9.529, 9.398, 23.863], [1.415, 0.5, 19.722], [2.171, 2.362, 20.098], [3.982, 5.832, 18.294], [5.373, 5.932, 19.869], [8.55, 7.79, 13.802], [4.734, 2.421, 15.444], [1.003, 5.346, 14.401], [6.909, 7.15, 13.34], [7.731, 7.745, 15.558], [0.216, 6.092, 19.797], [5.517, 7.226, 15.607], [0.166, 1.397, 14.116], [3.554, 9.348, 14.795], [9.265, 7.887, 16.427], [5.367, 7.499, 17.892], [5.916, 0.867, 13.464], [0.192, 3.372, 15.103], [3.822, 7.689, 14.322], [1.971, 6.951, 15.555], [5.046, 4.078, 18.027], [9.652, 2.103, 16.526], [0.751, 0.466, 16.138], [1.696, 8.682, 11.976], [8.34, 9.273, 12.867], [9.726, 9.498, 16.981], [5.336, 9.412, 19.608]]}, "notes_on_the_results": {"known_limit": "Where our DFT code holds a lanthanide's 4f shell in the core, it uses pslibrary's PAW files with an added f projector. That projector was set by agreement with VASP, so a repeat in VASP isn't wholly independent. "}, "run_times": ["melt and quench of 2 cells with the learned potential PET-MAD, 64 runs (166 atoms): 1,964 to 5,375 s each on 4 vCPUs (AMD EPYC, Intel Xeon).", "r²SCAN relaxation in our DFT code, 128 runs (166 atoms): 105 to 1,311 s each on 16 vCPUs (AMD EPYC, Intel Xeon).", "HSE06 single point in our DFT code, 4 runs (166 atoms): 472 to 553 s each on 16 vCPUs (AMD EPYC)."]}